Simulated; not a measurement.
{"formula": "La2NiGa10", "space_group": "I4/mmm", "property": "barrier to an atom's migration", "of": {"atom": "Ga", "mechanism": "vacancy", "path": "the easiest"}, "method": {"name": "r²SCAN in a supercell, on paths from nudged elastic bands in the learned potential PET-MAD", "program": "The DFT code, with UPET 0.3.1 and ASE 3.30 for the paths", "known_error": "For vacancies in eight pure metals in our tests, plain r²SCAN missed measured barriers by 0.12 eV on average."}, "notes": ["The barrier is the least energy, above the lowest form of one isolated vacancy, at which the hops that were found join into an endless path. The energy to make the vacancy, its binding to other defects, and zero-point motion are left out.", "The supercell has 117 atoms and repeats every 13.0 Å, with the crystal's lattice held. The vacancy is neutral, since the crystal is a metal.", "The potential's own figures and the size corrections come from structures that the learned potential PET-MAD relaxed and DFT didn't. The potential was trained on r²SCAN.", "Each energy has its own size correction, for the strain between the defect and its periodic copies, which the potential finds in a cell of 234 atoms.", "An element's sites are numbered in the order in which the structure lists them.", "The search follows a limited number of forms and hops, and can miss a lower path.", "Fixed settings of the search for hops, unless a run says otherwise: BFGS relaxes the defect's forms to 0.015 eV/Å or for 150 steps, whichever comes first. Each hop is first relaxed halfway along, in up to 5 of the roomiest ways past the atoms in between. Only hops that may bear on a barrier, and a few more, get a band, by one of those ways. Another way gets one only if its middle lies below that band's top, so a lower way can be missed. A band starts with 5 to 9 images between its ends, and has springs of 1 eV/Å² and the improved tangent. FIRE moves it to 0.3 eV/Å or for 25 steps, and then, with its top image climbing and looser limits for the others, to 0.04 eV/Å or for 80 steps. A band that passes a resting place is split there. A top image that hasn't settled is then moved on its own, by BFGS. A hop is given up if its ends relax to other places, if over 0.12 eV/Å is left on its top image, or if an atom jumps over 2.2 Å between images. In a larger cell BFGS relaxes each form and saddle to 0.01 eV/Å or for 110 steps, with a saddle kept from moving along its unstable mode, or along its band if none is found. It counts as lost there if its fastest atom's distance to one of its 4 nearest neighbours changes by over 0.3 Å. Any band still running 120 minutes into the search is stopped, and so is any relaxation at 180 minutes.", "Fixed settings of the denser bands in PET-MAD: up to 12 hops that still have no saddle, and may decide the easiest path or the barrier that was asked for, get such bands from two starts, and keep the lower. Those have 7 to 35 images between their ends, whatever number the run has set, and springs of 5 eV/Å². FIRE moves them whole for up to 250 steps, and only then do their top images climb, by BFGS. They are given up 220 minutes into the search, and in this potential the search's other two limits on time are 180 minutes longer than usual.", "Fixed settings of DFT's correction of a hop: it takes up to 10 quasi-Newton steps, which start from the potential's force constants and move no atom over 0.2 Å. They end once the next is predicted to change the energy by under 0.02 eV, or 0.06 after the last that is allowed, and that change is added. A saddle whose first forces reach 0.15 eV/Å (rms) is also tested by a step off it, if any step is left."], "caution": "Some of these results are doubtful; see the notes after them.", "values": {"barrier_eV": 0.24, "path_crosses_the_crystal": "in the ab plane", "hops_calculated_in_DFT": [{"between": "Ga1 and Ga2", "length_Å": 2.58, "direction": "in the bc plane", "saddle_above_the_lowest_form_eV": 0.24}], "energy_above_the_lowest_form_eV": {"Ga1": 0.0, "Ga2": 0.1}, "neighbours_of_the_moving_atom": {"at_the_limiting_saddle": "3 Ga at 2.56 to 2.89 Å, 3 more Ga at 3.03 Å and 2 La at 3.18 Å", "nearest_other_atom_there": "Ga at 3.19 Å", "nearest_Ga_there_had_they_not_moved": "2.63 to 3.13 Å", "nearest_Ga_when_it_is_on_its_lattice_site": "5 at 2.44 to 2.58 Å"}, "size_correction_in_the_barrier_eV": -0.01, "by_the_learned_potential_alone": {"barrier_eV": 0.27, "energies_along_the_limiting_hop_without_size_correction_eV": [0.0, 0.07, 0.2, 0.27, 0.25, 0.19, 0.16], "limiting_hop_bows_by_Å": 0.1}}, "structure": {"cell": {"a": 4.342, "c": 26.095}, "sites": [["La", "4e", 0, 0, 0.1428], ["Ni", "2a", 0, 0, 0], ["Ga", "4d", 0, 0.5, 0.25], ["Ga", "4e", 0, 0, 0.3036], ["Ga", "4e", 0, 0, 0.397], ["Ga", "8g", 0, 0.5, 0.0484]], "relaxed_in": "r²SCAN", "starting_structure": "a calculated one from the Materials Project"}, "ground_state": {"method": "r²SCAN", "program": "dft", "energy_above_hull_meV_per_atom": 0, "magnetic_order": "none"}, "notes_on_the_results": {"notes": ["As the potential relaxes it, without DFT, the vacancy is lowest at Ga1. It is 0.15 eV higher at Ga2, 0.28 eV higher at Ga3 and 0.76 eV higher at Ga4.", "For the vacancy, DFT's energy is that of a structure which the potential relaxed and DFT didn't, since DFT's forces on it were already small. Only hops between Ga's own sites were tried, though in an alloy a path through another element's may be lower.", "On the potential's vacancy and saddle, r²SCAN found forces of 0.04 eV/Å (rms). Relaxing the saddle in r²SCAN moved atoms by up to 0.07 Å. That took 1 step for the saddle.", "Of 6 candidate hops, the potential has a finished band for 5. With no correction for the cell's size, it has the limiting hop's top at 0.27 eV. The lowest hops that this calculation left to the potential are one from Ga2 to Ga3, of 2.44 Å along c, with its top at 0.49 eV; one from Ga1 to Ga1, of 3.07 Å along ⟨110⟩, at 0.79 eV; one from Ga4 to Ga4, of 2.52 Å along c, at 0.85 eV. Those with no finished band include one from Ga4 to Ga4, of 3.07 Å along ⟨110⟩, whose roughly relaxed middle lies at 1.50 eV.", "Joining hops into one network in all three directions takes 0.99 eV, by a calculation that rests partly on structures which only the potential relaxed.", "In the supercell the potential has 0.27 eV for the saddle that limits its own easiest path, and on the same structures, with no atom moved, a second potential, PET-OMat, has 0.01 eV."]}, "run_times": {"this_property": ["The learned potential PET-MAD, relaxations and nudged elastic bands for a vacancy's hops, then single points of the smaller cell in PET-OMat (116 atoms, at least 5 paths, minima and saddles relaxed again with 233 atoms): 5.2 min on 16 vCPUs (AMD EPYC).", "The learned potential PET-MAD, finite-difference Hessian to precondition DFT's steps, 3 runs (116 atoms): 2.2 to 2.4 min each on 4 vCPUs (AMD EPYC), summing to 7.0 min.", "r²SCAN single point, 5 runs (116 atoms, 32 k-points): 1.9 to 4.2 min each on 16 vCPUs (AMD EPYC), summing to 14 min.", "Together these used 5.6 vCPU-hours."]}}